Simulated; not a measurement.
{"formula": "PtS2", "space_group": "P-3m1", "property": "the band gap in LAK, TASK, mTASK or HLE17, semilocal stand-ins for a hybrid", "method": {"name": "a meta-GGA made for gaps, starting from the crystal as relaxed in r²SCAN+rVV10", "program": "VASP 6.6.1", "settings": {"functional": "HLE17"}, "run_in": "HLE17", "in_general": "Each meta-GGA is self-consistent on the ground state's structure and magnetic order, without spin–orbit coupling. In our tests against measured gaps, mean errors for s–p semiconductors and wide-gap insulators were: TASK +0.1 and −0.5 eV, mTASK +0.4 and +0.5, LAK −0.2 and −2.4, HLE17 −0.3 and −1.7, and r²SCAN −0.6 and −2.5. All were low for oxides with empty d shells, and TASK averaged −0.7 in oxides and fluorides. VASP gives the levels, and our own scripts find the band edges. Any check in GPAW calls Libxc through a wrapper of our own for LAK and HLE17, and makes some of its PAW files afresh.", "caveats": ["HLE17's authors scaled its exchange and correlation empirically, partly to match semiconductors' measured band gaps, and this crystal may have been among those used."]}, "structure": {"cell": {"a": 3.552, "c": 5.127}, "sites": [["Pt", "1a", 0, 0, 0], ["S", "2d", "1/3", "2/3", 0.2391]], "relaxed_in": "r²SCAN+rVV10", "starting_structure": "a measured one from the Crystallography Open Database"}, "values": {"band_gap_in_HLE17_in_eV": 0.73, "excess_of_the_least_direct_gap_over_the_band_gap_in_HLE17_in_eV": 0.32}, "notes_on_the_results": {"notes": ["Band gap in HLE17, by VASP, on the structure that r²SCAN+rVV10 gave: 0.73 eV, indirect, from Γ to a point near k = (0, 0.28, 0.3). The least direct gap is 1.06 eV, at a point near k = (0, 0.26, 0.27). Here k is in the reciprocal axes of the conventional cell.", "Band gap in r²SCAN+rVV10 itself, by our DFT code in the ground state: 0.78 eV, indirect, from a point near k = (0, 0.17, 0.17) to a point near k = (0, 0.28, 0.29)."]}, "run_times": {"this_calculation": ["VASP, HLE17 ground state and band-edge search (3 atoms, 384 k-points): 66 s on 16 vCPUs (AMD EPYC)."]}}